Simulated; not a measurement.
{"material": "MoS₂ on Cu₂WS₄", "family": "stacked monolayers of unlike semiconductors", "design": {"first": "Cu2WS4", "second": "MoS2"}, "what": "The band offsets of one monolayer on another. The barrier for an electron is the second sheet's conduction edge less the first's, and for a hole the first's valence edge less the second's. Where a sheet's two faces are of different elements, the one named last faces the other sheet. A polar sheet's free structure may be given either way up. No sheet's stability was tested. Structures are Cartesian, in Å.", "method": "Each free sheet is relaxed in r²SCAN+rVV10 within its structure type, after a rough relaxation in PBEsol. Its band edges against the vacuum are HSE06's, with r²SCAN's shift by spin–orbit coupling. A slightly strained common cell, relaxed in r²SCAN+rVV10, adds the dipole that joining makes. It stands for a twisted or incommensurate stack, on which the spacing and binding depend. The sheets' mixing of states and screening of each other are left out, as are excitons, and an alloy is one ordered cell. All is in VASP, without spin polarisation.", "check_against_measurements": {"summary": "No barrier for electrons was scored against a measurement in this family. Five between dichalcogenides of Mo, W or Pt were missed by 0.07 eV on average (Baranowski 2017, Li 2021, Catanzaro 2023, Zhao 2024, Zhang 2025). The one that was found for another sheet, from MoS₂ into BN, is converted from two measurements for holes that disagree (Xing 2020, Huberich 2026), and the calculation is 1.3 eV under their mean. The barrier for holes failed its check, mostly through doubtful measurements that it missed by up to 2.8 eV, as from WSe₂ into SnS₂ (Zribi 2019). It was 0.4 to 0.5 eV too small into BN from three dichalcogenides (Ulstrup 2019, Sushko 2020, Magorrian 2022), and 0.4 too large from MoSe₂ into PbI₂ (Xiao 2020). From WS₂ into GaS it is 0.97 eV, against 0.58 for stoichiometric GaS and 0.92 for a sulphur-poor film (Lu 2021). The least change below is a guess from those misses. No binding energy was checked.", "properties": {"barrier for electrons": {"bar": "unchecked", "least_change_taken_as_resolved": "0.6 eV"}}, "failed": {"barrier for holes": "an error in a change of 1.12 eV, against a bar of 0.35 and 1.07 for predicting no change, mostly through three doubtful measurements among nine"}}, "caution": "Some of these results are doubtful; see the notes after them.", "first": {"name": "Cu2WS4", "formula": "Cu2WS4", "structure_type": "tetrahedra that share edges", "edges_against_the_facing_vacuum_eV": {"r2SCAN": {"valence": -5.864, "conduction": -4.085}, "HSE06": {"valence": -6.38, "conduction": -3.859}, "HSE06_with_spin_orbit_shift": {"valence": -6.376, "conduction": -3.891}}, "edges_in_this_cell's_zone": ["0.82 Å⁻¹ from Γ", "0.06 Å⁻¹ from Γ"], "gap_eV": 2.485, "least_direct_gap_eV": 2.894, "vacuum_rise_from_far_to_facing_side_eV": 0.0, "before_relaxing": {"symbols": ["Cu", "S", "S", "W", "S", "S", "Cu"], "cell": [[5.444, 0.0, 0.0], [0.0, 5.444, 0.0], [0.0, 0.0, 16.394408]], "positions": [[2.722, 0.0, 8.197204], [1.296216, 1.296216, 7.0], [4.147784, 1.296216, 9.394408], [0.0, 0.0, 8.197204], [1.296216, 4.147784, 9.394408], [4.147784, 4.147784, 7.0], [0.0, 2.722, 8.197204]]}, "relaxed": {"symbols": ["Cu", "S", "S", "W", "S", "S", "Cu"], "cell": [[5.394878, 0.0, 0.0], [0.0, 5.394878, 0.0], [0.0, 0.0, 16.58232]], "positions": [[2.697439, 0.0, 8.29116], [1.288428, 1.288428, 7.0], [4.10645, 1.288428, 9.58232], [0.0, 0.0, 8.29116], [1.288428, 4.10645, 9.58232], [4.10645, 4.10645, 7.0], [0.0, 2.697439, 8.29116]]}}, "second": {"name": "MoS2", "formula": "MoS2", "structure_type": "trigonal prisms, like MoS₂", "edges_against_the_facing_vacuum_eV": {"r2SCAN": {"valence": -6.111, "conduction": -4.344}, "HSE06": {"valence": -6.361, "conduction": -4.207}, "HSE06_with_spin_orbit_shift": {"valence": -6.286, "conduction": -4.212}}, "edges_in_this_cell's_zone": ["K", "K"], "gap_eV": 2.074, "least_direct_gap_eV": 2.074, "vacuum_rise_from_far_to_facing_side_eV": 0.0, "before_relaxing": {"symbols": ["S", "Mo", "S"], "cell": [[3.1571, 0.0, 0.0], [-1.57855, 2.734129, 0.0], [0.0, 0.0, 17.153204]], "positions": [[-0.0, 1.822753, 7.0], [0.0, 0.0, 8.576602], [-0.0, 1.822753, 10.153204]]}, "relaxed": {"symbols": ["S", "Mo", "S"], "cell": [[3.174149, 0.0, 0.0], [-1.587075, 2.748894, 0.0], [0.0, 0.0, 17.111484]], "positions": [[-0.0, 1.832596, 7.0], [-0.0, 0.0, 8.555742], [-0.0, 1.832596, 10.111484]]}}, "alignment": "type I, with both carriers lowest in MoS₂", "barriers_from_first_into_second_eV": {"electron": -0.289, "hole": -0.122}, "stack": {"principal_strains": [[0.0272, -0.0255], [0.0276, -0.0252]], "spacing_A": 3.253, "rigid_binding_meV_per_A2": 14.59, "rise_of_second_sheet_by_the_dipole_eV": 0.032, "before_relaxing": {"symbols": ["Cu", "S", "S", "W", "S", "S", "Cu", "Cu", "S", "S", "W", "S", "S", "Cu", "Cu", "S", "S", "W", "S", "S", "Cu", "Cu", "S", "S", "W", "S", "S", "Cu", "Cu", "S", "S", "W", "S", "S", "Cu", "Cu", "S", "S", "W", "S", "S", "Cu", "S", "Mo", "S", "S", "Mo", "S", "S", "Mo", "S", "S", "Mo", "S", "S", "Mo", "S", "S", "Mo", "S", "S", "Mo", "S", "S", "Mo", "S", "S", "Mo", "S", "S", "Mo", "S", "S", "Mo", "S", "S", "Mo", "S", "S", "Mo", "S", "S", "Mo", "S", "S", "Mo", "S", "S", "Mo", "S", "S", "Mo", "S", "S", "Mo", "S", "S", "Mo", "S", "S", "Mo", "S"], "cell": [[11.758007, 0.0, 0.0], [4.617513, 14.867336, 0.0], [0.0, 0.0, 23.095804]], "positions": [[9.342138, 11.150502, 8.29116], [11.135211, 10.614106, 7.0], [8.685947, 9.319777, 9.58232], [11.686598, 12.389447, 8.29116], [12.378494, 8.025448, 9.58232], [9.929229, 6.731119, 7.0], [12.876681, 9.911557, 8.29116], [4.653217, 8.672613, 8.29116], [6.44629, 8.136217, 7.0], [3.997026, 6.841888, 9.58232], [6.997677, 9.911557, 8.29116], [7.689573, 5.547559, 9.58232], [5.240308, 4.25323, 7.0], [8.18776, 7.433668, 8.29116], [7.033382, 3.716834, 8.29116], [8.826455, 3.180438, 7.0], [6.37719, 1.886109, 9.58232], [9.377842, 4.955779, 8.29116], [10.069737, 0.59178, 9.58232], [12.237986, 14.164787, 7.0], [10.567924, 2.477889, 8.29116], [11.722303, 6.194723, 8.29116], [1.757369, 5.658327, 7.0], [11.066112, 4.363999, 9.58232], [2.308756, 7.433668, 8.29116], [3.000652, 3.06967, 9.58232], [0.551387, 1.775341, 7.0], [3.498839, 4.955779, 8.29116], [2.344461, 1.238945, 8.29116], [4.137534, 0.702549, 7.0], [6.305782, 14.275556, 9.58232], [4.688921, 2.477889, 8.29116], [9.998329, 12.981227, 9.58232], [7.549065, 11.686898, 7.0], [5.879003, -0.0, 8.29116], [14.031059, 13.628392, 8.29116], [4.066126, 13.091996, 7.0], [13.374868, 11.797667, 9.58232], [0.0, 0.0, 8.29116], [5.309408, 10.503338, 9.58232], [2.860144, 9.209009, 7.0], [5.807595, 12.389447, 8.29116], [13.956266, 12.559447, 16.095804], [13.515142, 14.293969, 14.540062], [13.956266, 12.559447, 12.98432], [10.785889, 11.81608, 16.095804], [10.344765, 13.550603, 14.540062], [10.785889, 11.81608, 12.98432], [13.032763, 9.58598, 16.095804], [12.59164, 11.320502, 14.540062], [13.032763, 9.58598, 12.98432], [7.615511, 11.072713, 16.095804], [7.174388, 12.807236, 14.540062], [7.615511, 11.072713, 12.98432], [9.862386, 8.842613, 16.095804], [9.421262, 10.577135, 14.540062], [9.862386, 8.842613, 12.98432], [12.109261, 6.612512, 16.095804], [11.668137, 8.347035, 14.540062], [12.109261, 6.612512, 12.98432], [4.445134, 10.329346, 16.095804], [4.00401, 12.063869, 14.540062], [4.445134, 10.329346, 12.98432], [6.692009, 8.099246, 16.095804], [6.250885, 9.833769, 14.540062], [6.692009, 8.099246, 12.98432], [8.938883, 5.869145, 16.095804], [8.49776, 7.603668, 14.540062], [8.938883, 5.869145, 12.98432], [11.185758, 3.639045, 16.095804], [10.744634, 5.373568, 14.540062], [11.185758, 3.639045, 12.98432], [3.521631, 7.355879, 16.095804], [3.080508, 9.090402, 14.540062], [3.521631, 7.355879, 12.98432], [5.768506, 5.125779, 16.095804], [5.327382, 6.860301, 14.540062], [5.768506, 5.125779, 12.98432], [8.015381, 2.895678, 16.095804], [7.574257, 4.630201, 14.540062], [8.015381, 2.895678, 12.98432], [10.262256, 0.665578, 16.095804], [9.821132, 2.4001, 14.540062], [10.262256, 0.665578, 12.98432], [2.598129, 4.382412, 16.095804], [2.157005, 6.116934, 14.540062], [2.598129, 4.382412, 12.98432], [4.845004, 2.152311, 16.095804], [4.40388, 3.886834, 14.540062], [4.845004, 2.152311, 12.98432], [11.709391, 14.789547, 16.095804], [6.650755, 1.656734, 14.540062], [11.709391, 14.789547, 12.98432], [1.674626, 1.408945, 16.095804], [1.233503, 3.143467, 14.540062], [1.674626, 1.408945, 12.98432], [8.539014, 14.04618, 16.095804], [3.480377, 0.913367, 14.540062], [8.539014, 14.04618, 12.98432], [5.368637, 13.302814, 16.095804], [0.31, 0.17, 14.540062], [5.368637, 13.302814, 12.98432]]}, "relaxed": {"symbols": ["Cu", "S", "S", "W", "S", "S", "Cu", "Cu", "S", "S", "W", "S", "S", "Cu", "Cu", "S", "S", "W", "S", "S", "Cu", "Cu", "S", "S", "W", "S", "S", "Cu", "Cu", "S", "S", "W", "S", "S", "Cu", "Cu", "S", "S", "W", "S", "S", "Cu", "S", "Mo", "S", "S", "Mo", "S", "S", "Mo", "S", "S", "Mo", "S", "S", "Mo", "S", "S", "Mo", "S", "S", "Mo", "S", "S", "Mo", "S", "S", "Mo", "S", "S", "Mo", "S", "S", "Mo", "S", "S", "Mo", "S", "S", "Mo", "S", "S", "Mo", "S", "S", "Mo", "S", "S", "Mo", "S", "S", "Mo", "S", "S", "Mo", "S", "S", "Mo", "S", "S", "Mo", "S"], "cell": [[11.758007, 0.0, 0.0], [4.617513, 14.867336, 0.0], [0.0, 0.0, 22.95117]], "positions": [[9.341613, 11.151265, 8.332249], [11.138553, 10.642378, 7.001468], [8.708171, 9.323548, 9.58779], [11.68509, 12.388609, 8.28131], [12.353525, 8.024899, 9.589736], [9.927416, 6.703153, 7.001344], [12.880494, 9.910393, 8.324504], [4.650569, 8.677471, 8.33022], [6.445355, 8.165575, 7.00155], [4.028334, 6.838248, 9.574077], [6.997611, 9.912755, 8.278347], [7.660233, 5.543603, 9.586944], [5.233623, 4.224671, 7.002282], [8.186742, 7.434027, 8.327407], [7.032274, 3.716651, 8.330953], [8.831459, 3.208373, 7.00192], [6.400864, 1.888636, 9.590023], [9.375342, 4.957387, 8.280111], [10.035731, 0.589802, 9.566505], [12.237869, 14.134677, 7.001865], [10.572984, 2.480117, 8.322939], [11.724716, 6.193496, 8.329843], [13.515987, 5.687226, 7.000521], [11.091073, 4.373782, 9.581769], [14.066425, 7.433231, 8.282627], [2.978393, 3.062149, 9.593732], [12.308378, 1.747711, 7.0], [3.492972, 4.953368, 8.324494], [2.342135, 1.242267, 8.331752], [4.137417, 0.732824, 7.001637], [6.334155, 14.281248, 9.588276], [4.688942, 2.477311, 8.282831], [9.972427, 12.982483, 9.587463], [7.544518, 11.660122, 7.000818], [5.878318, 0.000135, 8.325858], [14.032511, 13.621906, 8.328285], [15.828093, 13.119758, 7.000148], [13.395847, 11.792696, 9.585363], [0.001703, 8.8e-05, 8.279669], [5.28787, 10.505639, 9.583661], [2.857029, 9.180022, 7.000788], [5.803501, 12.391609, 8.326276], [13.958462, 12.555236, 15.948512], [13.508558, 14.304761, 14.395883], [13.963184, 12.558829, 12.847219], [10.788038, 11.812586, 15.94261], [10.339538, 13.558757, 14.384288], [10.79339, 11.8072, 12.833748], [13.033748, 9.581441, 15.948628], [12.587184, 11.329428, 14.39266], [13.038043, 9.584308, 12.834448], [7.618187, 11.068187, 15.93947], [7.168805, 12.815914, 14.386099], [7.616593, 11.06881, 12.82688], [9.865843, 8.837512, 15.942001], [9.416482, 10.586167, 14.3867], [9.872427, 8.834923, 12.839], [12.111435, 6.606586, 15.948023], [11.666106, 8.35462, 14.390279], [12.111037, 6.602216, 12.836555], [4.450551, 10.322305, 15.94988], [3.999226, 12.073238, 14.39864], [4.439054, 10.322368, 12.849245], [6.696184, 8.095598, 15.940755], [6.245737, 9.842404, 14.386246], [6.693791, 8.0951, 12.826192], [8.941183, 5.864338, 15.944198], [8.493073, 7.612284, 14.387384], [8.948681, 5.86532, 12.835748], [11.189783, 3.634049, 15.947975], [10.7402, 5.382082, 14.394356], [11.189462, 3.629025, 12.84928], [3.525817, 7.350256, 15.94768], [3.071257, 9.101232, 14.399991], [3.517728, 7.356983, 12.849623], [5.773123, 5.120891, 15.940503], [5.322596, 6.870102, 14.387413], [5.768473, 5.120057, 12.830346], [8.014918, 2.890533, 15.942953], [7.570065, 4.639527, 14.385266], [8.020054, 2.892537, 12.828086], [10.265874, 0.661503, 15.95117], [9.813941, 2.409866, 14.397917], [10.269774, 0.662208, 12.857032], [2.602735, 4.377981, 15.946487], [2.149296, 6.126632, 14.39593], [2.600534, 4.384725, 12.838895], [4.849946, 2.146643, 15.942517], [4.398188, 3.896129, 14.388917], [4.84455, 2.149031, 12.832974], [11.708436, 14.785884, 15.940361], [6.645072, 1.666265, 14.383647], [11.712733, 14.783792, 12.826838], [1.680246, 1.403945, 15.94527], [1.23075, 3.151851, 14.392337], [1.675801, 1.403717, 12.832849], [8.543089, 14.038965, 15.941474], [3.47495, 0.922537, 14.388512], [8.540077, 14.043728, 12.831391], [5.376055, 13.296732, 15.948128], [0.307819, 0.178051, 14.395359], [5.36655, 13.295711, 12.837943]]}}, "notes_on_the_results": {"warnings": ["One barrier is too near zero for this method to settle the type of alignment."]}, "run_times": ["r²SCAN+rVV10 relaxation of a free sheet in VASP, on 6×6 k-points (7 atoms): 570 s on 16 vCPUs (AMD EPYC).", "r²SCAN and HSE06 bands of a free sheet in VASP, on 10×10 k-points (7 atoms): 1,432 s on 16 vCPUs (AMD EPYC).", "r²SCAN bands of a free sheet with spin–orbit coupling in VASP, on 20×20 k-points (7 atoms): 1,313 s on 16 vCPUs (Intel Xeon).", "r²SCAN+rVV10 relaxation of a free sheet in VASP, on 10×10 k-points (3 atoms): 214 s on 16 vCPUs (AMD EPYC).", "r²SCAN and HSE06 bands of a free sheet in VASP, on 18×18 k-points (3 atoms): 207 s on 16 vCPUs (AMD EPYC).", "r²SCAN bands of a free sheet with spin–orbit coupling in VASP, on 36×36 k-points (3 atoms): 238 s on 16 vCPUs (AMD EPYC).", "r²SCAN+rVV10 search for the stack's spacing in VASP, on 2×2 k-points (102 atoms): 2,437 s on 60 vCPUs (Intel Xeon).", "r²SCAN+rVV10 relaxation of the stack in VASP, on 2×2 k-points (102 atoms): 3,471 s on 60 vCPUs (AMD EPYC).", "r²SCAN+rVV10 energy and dipole of the stack in VASP, on 2×2 k-points (102 atoms): 1,203 s on 60 vCPUs (Intel Xeon).", "r²SCAN+rVV10 energy and dipole of the stack's lower sheet in VASP, on 2×2 k-points (42 atoms): 577 s on 60 vCPUs (Intel Xeon).", "r²SCAN+rVV10 energy and dipole of the stack's upper sheet in VASP, on 2×2 k-points (60 atoms): 567 s on 60 vCPUs (Intel Xeon)."]}